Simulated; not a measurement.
{"formula": "Cu2NpI6", "space_group": "C2/m", "property": "Bader charges", "method": {"name": "r²SCAN+U+rVV10 (U = 3 eV on Cu), with Bader's analysis of the density", "program": "our DFT code", "known_error": "In our tests on over 100 crystals, our DFT code's and VASP's mean charges of an element differed by 0.01 e in the median, and by about 0.3 e at most, in perchlorates, where our DFT code's match a calculation with all the electrons."}, "notes": ["Sites are numbered by element in the order of the structure's list, and are given only where an element's atoms differ by 0.05 e or more.", "A Bader charge is not an oxidation state: in a salt it's usually smaller, and in an alloy it also counts how the atoms share the space.", "Our own script averages the atoms' charges, and gives any maximum of the density on a bond between two like atoms of a non-metal or metalloid to those atoms.", "Electrons between the atoms, as in an electride, count as an atom's unless the density has a maximum there.", "The values leave out spin–orbit coupling.", "The remaining notes are on the crystal's structure and ground state.", "A partly filled 5f shell has several states in r²SCAN, and a calculation can end in one that is up to 0.1 eV per atom above the lowest, with another gap and another ranking of the magnetic orders.", "The ground state's moments on neptunium are the spins alone, without the orbital moments that spin–orbit coupling brings. The real moments on neptunium, and their order, may be quite different, or they may vanish.", "r²SCAN puts the filled 5f levels of neptunium too high and the empty ones too low, which can close a gap, and then makes its magnetic order unreliable.", "r²SCAN+U+rVV10 can choose the wrong magnetic order, or give one to a crystal that really has none."], "caution": "The crystal's structure or ground state is in some doubt; see the notes after the results.", "values": {"mean_charges_e": {"Cu": 0.39, "Np": 1.83, "I": -0.44}, "charges_of_unlike_sites_e": {"I1": -0.45, "I2": -0.32, "I3": -0.54}, "mean_basin_volumes_Å3": {"Cu": 15.6, "Np": 22.0, "I": 45.7}}, "structure": {"cell": {"a": 16.005, "b": 4.246, "c": 10.115, "beta": 101.42}, "sites": [["Cu", "4i", 0.2192, 0, 0.4114], ["Np", "2a", 0, 0, 0], ["I", "4i", 0.0543, 0, 0.3], ["I", "4i", 0.2075, 0, 0.6644], ["I", "4i", 0.3655, 0, 0.0249]], "relaxed_in": "r²SCAN+U+rVV10 (U = 3 eV on Cu)", "starting_structure": "a calculated one from the Alexandria database"}, "ground_state": {"method": "r²SCAN+U+rVV10", "program": "our DFT code", "energy_above_hull_meV_per_atom": 65, "magnetic_order": "ferromagnetic", "kind_of_order_is_decided_in_this_method": false}, "notes_on_the_results": {"notes": ["The basins leave out 3% of the cell, where the density is under 0.001 electrons per bohr³.", "The remaining notes are on the crystal's structure and ground state.", "The magnetic order is undecided, since the lowest states are too close to rank with confidence.", "The crystal comes out as a metal with its U, which suits insulators: a U favours moments, and an order of charges or orbitals that would open a gap can be missed."]}, "run_times": {"this_property": ["Our DFT code, r²SCAN+U+rVV10 single point with Bader charges (9 atoms, 288 k-points, spin-polarised): 2.2 min on 16 vCPUs (Intel Xeon)."]}}